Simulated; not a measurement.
{"formula": "C22H24S2", "space_group": "P-1", "property": "effective masses", "method": {"name": "r²SCAN+rVV10 without spin–orbit coupling or phonons, as the bare bands' conductivity masses, averaged over each edge's carriers at 300 K", "program": "The DFT code and BoltzTraP2 26.3.1"}, "notes": ["A carrier's mass is the harmonic mean over directions.", "The distance to the next band is the least at one k-point, among the states within 0.1 eV of the edge.", "A density-of-states mass gives the effective density of states at 300 K, and can lie under the conductivity mass where a band isn't parabolic.", "Values are capped at 50 mₑ. A heavier mass is only rough, and the interpolation's noise can make it far too light.", "Coordinates of k are in the reciprocal axes of the conventional cell.", "The remaining notes are on the crystal's structure and ground state.", "In a crystal of molecules, the gap in r²SCAN+rVV10 was typically 35 to 45% narrower than by G₀W₀ in our tests."], "values": {"electron_mass_mₑ": 8.7, "electron_masses_by_direction_mₑ": {"at 13° from a": 4.5, "at 14° from the normal to the ac plane": 10, "at 7° from the normal to the ab plane": 39}, "electron_density_of_states_mass_mₑ": 5.4, "effective_density_of_conduction_states_at_300_K_per_cm3": 3.1e+20, "conduction_bottom_at": "zone-boundary point k = (0.5, 0.5, 0.5)", "distance_to_the_next_conduction_band_eV": 0.57, "hole_mass_mₑ": 3.6, "hole_masses_by_direction_mₑ": {"along a": 1.2, "at 17° from the normal to the ac plane": "over 50", "at 18° from the normal to the ab plane": "over 50"}, "hole_density_of_states_mass_mₑ": 7.1, "effective_density_of_valence_states_at_300_K_per_cm3": 4.8e+20, "valence_top_at": "zone-boundary point k = (0.5, 0, 0)", "distance_to_the_next_valence_band_eV": 0.51}, "structure": {"cell": {"a": 4.435, "b": 7.508, "c": 13.324, "alpha": 88.09, "beta": 81.08, "gamma": 82.51}, "sites": [["C", "2i", 0.0066, 0.1677, 0.1193], ["C", "2i", 0.0439, 0.5012, 0.2035], ["C", "2i", 0.1493, 0.6151, 0.7472], ["C", "2i", 0.1723, 0.7816, 0.7886], ["C", "2i", 0.2067, 0.03, 0.6584], ["C", "2i", 0.2021, 0.2836, 0.0693], ["C", "2i", 0.2245, 0.2919, 0.5337], ["C", "2i", 0.2224, 0.4527, 0.1101], ["C", "2i", 0.3751, 0.9084, 0.732], ["C", "2i", 0.3978, 0.1693, 0.6048], ["C", "2i", 0.4331, 0.5462, 0.0434], ["H", "2i", -0.007, 0.0386, 0.0873], ["H", "2i", -0.0083, 0.0971, 0.7004], ["H", "2i", 0.0205, 0.3696, 0.5754], ["H", "2i", 0.0558, 0.6304, 0.2359], ["H", "2i", 0.1374, 0.947, 0.6019], ["H", "2i", 0.1471, 0.2145, 0.4767], ["H", "2i", 0.2904, 0.577, 0.6751], ["H", "2i", 0.3681, 0.3869, 0.493], ["H", "2i", 0.4527, 0.9921, 0.7861], ["H", "2i", 0.39, 0.8993, 0.4377], ["H", "2i", 0.4699, 0.2498, 0.662], ["H", "2i", 0.4184, 0.1674, 0.3097], ["S", "2i", 0.4421, 0.2452, 0.9531]], "relaxed_in": "r²SCAN+rVV10", "starting_structure": "a measured one from the Crystallography Open Database"}, "ground_state": {"method": "r²SCAN+rVV10", "program": "dft", "energy_above_hull_meV_per_atom": 94, "magnetic_order": "none"}, "notes_on_the_results": {"notes": ["The valence band comes within 0.02 eV of its top at the zone-boundary point k = (0.5, 0.5, 0.5) too.", "Holes, whose edge lies at the zone-boundary point k = (0.5, 0, 0): 1.21 mₑ along a, 490 at 17° from the normal to the ac plane and 1800 at 18° from the normal to the ab plane, with a harmonic mean of 3.63. Their band comes within 0.02 eV of that edge at the zone-boundary point k = (0.5, 0.5, 0.5), where the gap counts as direct. Their density-of-states mass, with all bands and valleys, is 7.14 mₑ. At the edge's own wavevector, the next band lies 0.59 eV lower. Among the states within 0.1 eV of the edge, that vertical distance falls to about 0.51 eV.", "The remaining notes are on the crystal's structure and ground state.", "Its volume ends 8% smaller than in the measured structure from which it began. The calculation leaves out thermal and zero-point expansion."], "on_the_method": {"known_error": "We have no test on crystals of molecules or on bands as narrow as its electrons' and holes', whose masses depend strongly on the functional, and whose real carriers often hop as small polarons."}}, "run_times": {"this_property": ["r²SCAN+rVV10 single point with band energies, 6 runs (48 atoms, 24 k-points): from 7 s (bands at 1 k-point) to 27 s (bands at 320 k-points) on 16 vCPUs (AMD EPYC), summing to 1.7 min.", "BoltzTraP2, band interpolation and Boltzmann transport (48 atoms, 2 bands, 445 irreducible k-points): 3 s on 4 vCPUs (Intel Xeon).", "Together these used 28 vCPU-minutes."]}}